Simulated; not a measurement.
{"formula": "Hf3Ni3As4", "space_group": "I-43d", "property": "spin–orbit splittings at the band edges", "method": {"name": "r²SCAN with spin–orbit coupling", "program": "dft", "known_error": "In our tests on 11 semiconductors with no atom heavier than tellurium, r²SCAN's split-off energies were typically 5% under the measured ones (in Carrier and Wei, arXiv:cond-mat/0403409), while its gaps are usually too narrow, and its spin splittings have had only one test against measurement (Sakano et al., arXiv:1205.3005)."}, "notes": ["The bands, and so the gap, were made self-consistent with spin–orbit coupling, with no atom moved.", "Coordinates of k are in the reciprocal axes of the conventional cell."], "values": {"r²SCAN_gap_without_the_coupling_eV": 1.02, "r²SCAN_gap_with_the_coupling_eV": 0.99, "valence_top_at": "near k = (0.29, 0.29, 0)", "conduction_bottom_at": "Γ", "valence_spin_splitting_meV": 65, "conduction_spin_splitting_meV": 0}, "structure": {"cell": {"a": 8.585}, "sites": [["Hf", "12a", 0.375, 0, 0.25], ["Ni", "12b", 0.875, 0, 0.25], ["As", "16c", 0.0802, 0.0802, 0.0802]], "relaxed_in": "r²SCAN", "starting_structure": "a calculated one from the Alexandria database"}, "ground_state": {"method": "r²SCAN", "program": "dft", "energy_above_hull_meV_per_atom": 0, "magnetic_order": "none"}, "notes_on_the_results": {"notes": ["Without the coupling, neither edge is a threefold level that lies clear of the other bands, so no split-off energy is given.", "Spins at the valence edge: the band's two branches lie 65 meV apart. The edge is a valley away from the k-points at which time reversal makes them meet, so it has no linear coefficient. Of such points the band comes nearest to the edge at N, 92 meV lower, near which its branches part by 2αk, with α of 0.48 eV Å along [1 1 0], 0.15 along [0 0 1], and next to nothing at right angles to both.", "Spins at the conduction edge: the band's two branches lie within 1 meV of each other. At Γ the level is fourfold, or nearly, so no one linear coefficient describes it.", "The remaining notes are on the crystal's structure and ground state.", "At its size, the gap in r²SCAN is typically 20 to 40% too narrow, by our tests, and can be under half the real one."]}, "run_times": {"this_property": ["r²SCAN+SOC single point with band energies (20 atoms, 3×3×3 k-mesh, with a search for the band edges over many further k-points): 79 s on 16 vCPUs (AMD EPYC)."]}}